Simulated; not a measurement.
{"title": "Diffusion of Sc through IrAl, by Al vacancies", "series": ["Guests in IrAl, on the Al site", "Sc in intermetallic compounds, on a host atom's site"], "method": "Plane-wave PAW DFT in our DFT code, in a neutral periodic cell of the ideal crystal, of fixed size, at 0 K, with no zero-point energy or spin–orbit coupling. The learned potential PET-OMat-S 1.0 proposed starting structures, and gives none of the values. r²SCAN relaxed them with quicker settings: a 2×2×2 k-mesh, a smearing of 0.2 eV, coarser grids, larger cores for a host's late metals, and plane waves that fade out around 390 eV. r²SCAN's energies are single points at those structures, on a 5×5×5 mesh (interpolated from a coarser one) with that cutoff at 570 eV and a search for lower electronic and magnetic states, and are extrapolated from a smearing of 0.1 eV to none. PBEsol, RPBE and optB86b-vdW gave single points on the coarse mesh, with spin only where r²SCAN has moments and with those structures stretched to each one's own lattice, and take r²SCAN's correction for the mesh.", "search": "The potential found 10 forms and tried 46 paths between them. r²SCAN then made 11 relaxations, screened the saddles that could matter by single points, and made 3 climbing-image elastic bands, from bent starts. No saddle's vibrations were calculated. The search allows one vacancy, within 5.4 Å of the guest, and at most one host atom on a wrong site, so it leaves out clusters of vacancies. This is diffusion through the perfect lattice, while in a real film grain boundaries are often much faster.", "definitions": "The migration barrier is the highest saddle of the lowest path found on which the guest can travel without end, over the defect's lowest form. The pair has to travel as a whole, so the vacancy must also get round the guest, or leave it and come back. A binding energy is positive where the two attract. The activation energies are the highest saddle over the lone guest on its site, with and without the cost of making the vacancy, and hold at low temperature while few guests are paired. But where a vacancy costs less than the binding energy, most guests on these sites are paired in equilibrium, so the one with equilibrium vacancies counts from the pair, and equals the migration barrier. Clusters aren't allowed for. A guest that prefers another sort of site has to pay that difference too. A removed host atom joins its own pure element (face-centred cubic Ir; face-centred cubic Al), so energies for different sites aren't for one equilibrium. A relaxation volume is by how much the defect would swell a free crystal, and directions are on the conventional cell's three axes.", "known_errors": "Against measurements, the main method's activation energies with equilibrium vacancies, taken at a pure element's chemical potential or midway between the two and not at these records' narrower limits, were 51% off on average (2.25 eV, and at worst 101% too high, for Mo in MoSi₂) for 10 cases in TiC, ZrC, NbC, NiAl, MoSi₂, TiSi₂, CoSi₂ and TiN, and 9 were too high. That misses our mark for the values. The other functionals erred alike. The cell's size and the search's limits explain a part. The rest, which wasn't tested, is probably that real samples are off stoichiometry, and diffuse by clusters of defects or along boundaries. So diffusion in a real film may be many decades faster. The barrier wasn't checked apart from the other terms. In tests, a final mesh 1.6 times as dense moved 9 barriers by 0.01 eV on average (0.4% of their size, and 0.03 eV at most), and 21 vacancies' formation energies by 0.03 eV on average (1.4% of their size, and 0.13 eV at most). Cells of twice the size moved 14 barriers by 0.09 eV on average (3.0% of their size, and 0.39 eV at most), and 12 vacancies' formation energies by 0.07 eV on average (2.3% of their size, and 0.29 eV at most). VASP in our DFT code's place moved 7 barriers by 0.01 eV on average (0.3% of their size, and 0.02 eV at most), and 4 vacancies' formation energies by 0.01 eV on average (0.3% of their size, and 0.02 eV at most). The search can miss a lower path or form. Of 53 routes that a test searched again, twice as hard and with other potentials, 4 ended with a saddle or a resting form over 0.1 eV lower, and 2 with one that much higher, by up to 23% of the barrier. Binding energies are less sure in proportion. The denser mesh moved 7 of them by 0.03 eV on average (9% of their size, and 0.06 eV at most), and the larger cells moved 10 by 0.04 eV (10%, and 0.14 eV at most).", "host": {"name": "IrAl", "structure": "CsCl type", "space_group": "Pm-3m (221)", "r²SCAN lattice constants, Å": [2.994, 2.994, 2.994], "r²SCAN bulk modulus, GPa": 250, "supercell": "108 sites, at least 12.7 Å from their images", "formation energy, eV per atom": {"r²SCAN": -1.04, "PBEsol": -0.93, "RPBE": -0.92, "optB86b-vdW": -0.93}, "r²SCAN mean Bader charges, e": {"Ir": -2.33, "Al": 2.33}}, "values": {"migration barrier, eV": {"r²SCAN": 3.24, "PBEsol": 3.1, "RPBE": 2.82, "optB86b-vdW": 2.98}, "vacancy's formation energy, eV": {"against pure Al": {"r²SCAN": 1.37, "PBEsol": 1.52, "RPBE": 1.24, "optB86b-vdW": 1.32}}, "binding energy of the lowest pair, eV": {"r²SCAN": 0.02, "PBEsol": 0.0, "RPBE": 0.0, "optB86b-vdW": 0.0}, "activation energy at a fixed concentration of vacancies, eV": {"r²SCAN": 3.23, "PBEsol": 3.09, "RPBE": 2.83, "optB86b-vdW": 2.99}, "r²SCAN binding energy of a pair 5.19 Å apart, eV": 0.02, "the path's highest hop that moves the guest": {"in which": "the guest moves 2.84 Å", "its top over the lowest pair, eV": {"r²SCAN": 3.24, "PBEsol": 3.1, "RPBE": 2.82, "optB86b-vdW": 2.98}}, "directions": "That barrier is for travel in all three dimensions.", "agreement": "r²SCAN, PBEsol, RPBE and optB86b-vdW put the migration barrier from 2.82 to 3.24 eV, a spread of 13% of r²SCAN's value."}, "rates": {"about": "Each is log₁₀ of a rate in s⁻¹, as ν exp(−E/kT) with that functional's energy. ν is 6.4 THz, the frequency in a sine-shaped well of the limiting hop's r²SCAN height, length and mass. That leaves out the entropy and the number of equivalent hops, which can add two or more decades, and an error of 0.1 eV is 0.75 decades at 400 °C.", "one pair's passages over the highest saddle": {"100 °C": {"r²SCAN": -31.0, "PBEsol": -29.0, "RPBE": -25.3, "optB86b-vdW": -27.5}, "400 °C": {"r²SCAN": -11.5, "PBEsol": -10.4, "RPBE": -8.3, "optB86b-vdW": -9.5}, "800 °C": {"r²SCAN": -2.4, "PBEsol": -1.7, "RPBE": -0.4, "optB86b-vdW": -1.2}}}, "the lowest form, in r²SCAN": {"form": "The guest is on a site of Al, 0.03 Å from its centre. Empty site: Al (5.2 Å from the guest).", "guest's nearest atoms' distances, Å": {"Ir": [2.64, 2.65, 2.65, 2.65, 2.66, 2.66, 2.66, 2.68], "Al": [2.98, 2.98, 2.98, 3.01, 3.02, 3.02]}, "guest's Bader charge, e": 1.59, "guest's Bader volume, Å³": 8.4, "guest's moment, μB": 0.0, "relaxation volume, Å³": -1.6, "atoms around the guest (x y z from it, Å)": "Ir -1.52 1.52 1.52; Ir -1.52 -1.55 1.52; Ir -1.52 1.52 -1.55; Ir 1.55 1.52 1.52; Ir 1.55 -1.55 1.51; Ir -1.52 -1.55 -1.55; Ir 1.55 1.52 -1.55; Ir 1.55 -1.55 -1.55; Al 0.00 0.00 2.98; Al -2.98 0.00 0.00; Al 0.00 2.98 0.00; Al 0.02 -0.02 -3.01; Al 0.02 -3.02 -0.02; Al 3.02 -0.02 -0.02"}, "the highest saddle, in r²SCAN": {"on a hop in which": "the guest moves 2.84 Å", "guest's nearest atoms' distances, Å": {"Ir": [2.43, 2.43, 2.43, 2.43]}, "guest's Bader charge, e": 1.57, "guest's Bader volume, Å³": 9.8, "guest's moment, μB": 0.0, "relaxation volume, Å³": 5.7, "atoms around the guest (x y z from it, Å)": "Ir 0.00 -1.74 -1.70; Ir 0.00 -1.74 1.70; Ir 0.00 1.74 -1.70; Ir 0.00 1.74 1.70; Al -1.46 0.00 2.95; Al 1.46 0.00 2.95; Al 1.46 0.00 -2.95; Al -1.46 0.00 -2.95; Al 1.48 -2.98 0.00; Al -1.48 -2.98 0.00; Al 1.48 2.98 0.00; Al -1.48 2.98 0.00"}, "path": {"about": "Energies here are r²SCAN's with the quicker settings, over form A, which is the lowest with the final ones. These hops can be repeated without end, and each round advances the guest by 1.73 Å along [1 1 1] on average.", "forms": {"A": {"energy, eV": 0.0, "form": "The guest is on a site of Al, 0.03 Å from its centre. Empty site: Al (5.2 Å from the guest)."}, "B": {"energy, eV": 0.05, "form": "The guest is on a site of Al, 0.02 Å from its centre. Empty site: Al (4.2 Å from the guest)."}, "C": {"energy, eV": 0.15, "form": "The guest is on a site of Al, 0.08 Å from its centre. Empty site: Al (2.9 Å from the guest)."}}, "hops": [{"from": "A", "to": "B", "in which": "an atom of Al moves 2.88 Å", "top, eV": 2.64}, {"from": "B", "to": "C", "in which": "an atom of Al moves 2.87 Å", "top, eV": 2.46}, {"from": "C", "to": "C", "in which": "the guest moves 2.84 Å", "top, eV": 3.23}, {"from": "C", "to": "B", "in which": "an atom of Al moves 2.87 Å", "top, eV": 2.46}, {"from": "B", "to": "A", "in which": "an atom of Al moves 2.88 Å", "top, eV": 2.64}]}, "notes_on_the_results": {"doubts": ["In r²SCAN this ideal crystal would gain by forming vacancies at any chemical potentials, so a real one probably differs from it, and nothing is given for an equilibrium."]}, "run_times": ["r²SCAN relaxation of the perfect supercell, in our DFT code (108 atoms): 48 s on 16 vCPUs (AMD EPYC).", "r²SCAN single points at the full cutoff, on the fine mesh with a search for lower electronic states, and on the coarse mesh, in our DFT code, 6 runs (107 to 108 atoms): 35 to 45 s each on one H100.", "single points in PBEsol, RPBE, optB86b-vdW, in our DFT code, 4 runs (107 to 108 atoms): 11 to 24 s each on one H100.", "relaxations of a reference crystal or molecule in each functional, in our DFT code, 8 runs (1 to 2 atoms): 6 to 34 s each on 8 vCPUs (AMD EPYC).", "a search for forms and paths with the learned potential PET-OMat-S 1.0, which only proposes structures (107 atoms): 411 s on 8 vCPUs (Intel Xeon).", "a stretch of the search for the lowest path, which is many r²SCAN relaxations and elastic bands, in our DFT code (107 atoms): 72 s on one H100.", "a search for single sites' forms with the learned potential PET-OMat-S 1.0, which only proposes structures, 2 runs (107 to 108 atoms): 50 to 178 s each on 4 vCPUs (AMD EPYC, Intel Xeon).", "r²SCAN relaxations of one site, in our DFT code, 2 runs (107 to 108 atoms): 56 to 69 s each on 8 vCPUs (AMD EPYC, AMD EPYC 9755)."]}